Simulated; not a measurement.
{"property": "capture of carriers at a defect's level", "host": "β-Si₃N₄", "formula": "Si3N4", "space_group": "P6_3/m", "defect": "C on a site of Si next to Hf on a site of Si", "symbol": "C_Si–Hf_Si", "level": "(0/-1)", "series": ["Capture at the levels of C_Si–Hf_Si in β-Si₃N₄", "Capture at the (0/-1) level of C_Si in β-Si₃N₄, alone and with a neighbouring defect", "Capture at the (0/-1) level of Hf_Si in β-Si₃N₄, alone and with a neighbouring defect"], "method": "Every value is calculated by DFT, and not measured, in our plane-wave PAW DFT code. Each is under its method's name: the screened hybrid HSE06; DD-r²SCAN, which is r²SCAN with a share of 1/ε∞ = 0.248 of unscreened exact exchange; the middle-range hybrid HISS; or plain r²SCAN, whose gap is too narrow. The cell has 168 sites, on r²SCAN's lattice, with one mean-value k-point and smooth cutoffs centred on 480 eV (HSE06 and HISS) and 510 eV (DD-r²SCAN and r²SCAN). Each charge's start came from a search of many sites, shapes and spins in r²SCAN and HSE06, on an earlier build. HSE06 relaxed those starts. To find two states that a downhill path joins, one charge's structure is then given the other charge and relaxed. Each method relaxed both states at those spins, and followed each along the line through the minima, with closed shells kept unpolarised. Lower electronic states were searched for at both minima's structures, and not at the other points. The points take a looser SCF tolerance than the default, which moved a test's energy by under 0.2 meV. Where the carrier leaves its orbital on the defect, the difference of the two curves is extended as a straight line. Levels have Kumagai and Oba's correction (Phys. Rev. B 89, 195205), and count from that method's own band edges. The ions beyond the cell are added, as a second vibration that a point charge displaces, to the relaxation energies, Huang–Rhys factors, light, barriers and cross-sections. Cross-sections follow Alkauskas, Yan and Van de Walle (Phys. Rev. B 90, 075202), on each method's anharmonic curves. All take HSE06's electron–phonon coupling with the bands within 26 meV of the edge, uncorrected for the cell's charge, and a point charge's Sommerfeld factor at HSE06's harmonic mean mass. That analysis is by our own code. There is no spin–orbit coupling, dispersion term, vibrational entropy or narrowing of the gap by vibrations.", "lab_check": {"result": "This kind missed most of the marks that were set before it was compared with measurements. Only its levels passed. The figures are HSE06's, mostly for Si, Ge and GaN, and no gate oxide or silicon nitride was checked.", "levels": "Passed in HSE06 and DD-r²SCAN, and missed in the other two. 55 of 57 were found, and missed by 0.13 eV on average (10% of the gap), and by up to 0.67. DD-r²SCAN's missed by 0.13, HISS's by 0.18 and r²SCAN's by 0.28. Differences within a host missed by 0.14 eV, which is 90% of their mean size, though those over 0.2 eV had the right sign in 93% of pairs. The only three in oxides (Ga₂O₃ and ZnO) were all about 0.4 eV too shallow (34 to 71% of their depth). HSE06's gaps of GaN and AlN are 8% too narrow, and the other hybrids' 5 to 16% too wide. Oxides' gaps may be further off.", "relaxation_energies": "Missed. 20 were too large by 0.17 eV on average (53% of the measured mean), as an offset and not a factor, and the other hybrids' were larger still. In GaN about 0.07 eV of that comes from how the measured ones are defined. Changes within a host were good to 28%, and those over 0.1 eV had the right sign in 96% of pairs. Ten phonon energies were 37% too low, largely as they leave out the ions beyond the cell.", "light": "Missed. All 16 energies were too low, by 0.45 eV on average (17%; DD-r²SCAN's missed by 12% and HISS's by 11%) and by up to 1.3 in ZnO, though changes over 0.2 eV within a host all had the right sign. Ten widths in GaN were within 11% on average, but their order was unreliable.", "cross_sections": "Missed badly. 30 of 44 got a value. The 16 that release under three times their relaxation energy were off by a median factor of 10, and by up to 10⁵. The other 14 were off by a median factor of about 6,000, and by up to 10¹⁰ or more, nearly all too low, as were all 7 at attractive centres.", "barriers": "Missed. The cross-sections' own had a value for only 11, which missed by 0.02 eV on average, or as much as their size. Of the 16 classical barriers on the curves, 8 were under 0.1 eV, and the rest were 0.12 to 2.3 eV. So a high barrier or a small cross-section here doesn't show that the real capture is slow."}, "known_error": "A random sample, of 69 levels of 25 defects, was repeated in HSE06 in a cell about twice as large, at one k-point. In gaps over 2 eV the levels moved by 0.3% of the gap on average, the relaxation energies by 1.5% of their mean and the barriers by 5% of theirs. In narrower gaps those were 1.3%, 7% and 27%, the last mostly in a few cases. Cross-sections typically moved under twofold, but at worst by over 10⁵ (in Ge). By the later, fuller set of those repeats, about one in nine distances between the minima, and one in seven Huang–Rhys factors, moved by 10% or more. Searching 26 crossings in all coordinates changed their barriers by about 20% of their mean, and lowered 5 by over 0.1 eV. In a small cell, VASP's HSE06 repeated 172 sums of the two relaxation energies to 0.3% of their mean in the wider gaps, and to 0.5% in the narrower. In one more it ended in another electronic state, and was 55% higher. A barrier that rests on an extended curve is rough. Searching 61 defects again, with three times the random moves, found a lower state at 7 of their 183 stable charges (4%).", "definitions": "Q is the mass-weighted distance along the straight line from the higher charge's minimum (x = 0) to the lower's (x = 1). A charge's relaxation energy is its energy at the other's structure above its own minimum. Its phonon energy is from the cell's curvature along Q about that minimum, and its Huang–Rhys factor counts the phonons in its relaxation. A barrier on the curves is the least classical energy at which the two states meet, with the carrier at its band's edge. Tunnelling or a crossing off the line can make a real activation energy far lower, and a repulsive centre's field adds to it. Marcus's is (released − λ)²/4λ, for the mean relaxation energy λ, where the two are within twofold. A capture is inverted if it releases more than the final charge's relaxation energy. Light's energies are vertical ones, between the level and that band's edge. They're given where they lie in the gap and both charges keep the carrier on the defect, and don't show that it glows. A width is at half height, for a Gaussian. It takes one vibration along the line for all those in the cell, and so is narrower than they would give wherever soft and stiff ones both take part. A cross-section is for direct capture by many phonons alone, into one final structure, and is the coefficient over √(3kT/m), with the density-of-states mass. It leaves out capture through excited or hydrogen-like states, other vibrations, Auger capture and light, so a real one can be far larger. The carrier is taken to be in its band, though many oxides trap holes by themselves. A host's atom between the sites, with an empty site beside it, has sometimes just swung aside by about 1 Å, with its bonds whole. A small v is a vacancy.", "notes_with_values_in_HSE06_unless_they_name_another_method": ["Some of these results are doubtful; see the notes after them."], "band_gap_eV": {"HSE06": 5.77, "DD-r²SCAN": 6.95, "HISS": 6.62, "r²SCAN": 4.99}, "level_above_valence_band_eV": {"HSE06": 3.5, "DD-r²SCAN": 3.94, "HISS": 3.94, "r²SCAN": 2.82}, "distance_between_the_minima_u½Å": {"HSE06": 1.67, "DD-r²SCAN": 1.62, "HISS": 1.58, "r²SCAN": 1.68}, "longest_move_of_an_atom_Å": {"HSE06": 0.14, "DD-r²SCAN": 0.14, "HISS": 0.13, "r²SCAN": 0.15}, "part_of_each_relaxation_energy_from_ions_beyond_the_cell_eV": 0.21, "states": [{"charge": 0, "net_spin_μB": 0, "structure_in_HSE06": "One C lies 0.66 Å from a 4-fold site of Si, with 3 N at 1.34 to 1.39 Å. One Hf lies 0.48 Å from a 4-fold site of Si, with 5 N at 2.00 to 2.37 Å. Those two atoms are 2.95 Å apart.", "relaxation_energy_eV": {"HSE06": 1.04, "DD-r²SCAN": 1.1, "HISS": 1.09, "r²SCAN": 1.0}, "phonon_energy_meV": {"HSE06": 50, "DD-r²SCAN": 53, "HISS": 54, "r²SCAN": 49}, "Huang_Rhys_factor": {"HSE06": 18.0, "DD-r²SCAN": 18.0, "HISS": 18.0, "r²SCAN": 18.0}}, {"charge": -1, "net_spin_μB": 1, "structure_in_HSE06": "One C lies 0.81 Å from a 4-fold site of Si, with 3 N at 1.38 to 1.46 Å. One Hf lies 0.55 Å from a 4-fold site of Si, with 5 N at 2.01 to 2.30 Å. Those two atoms are 2.97 Å apart.", "relaxation_energy_eV": {"HSE06": 0.78, "DD-r²SCAN": 0.84, "HISS": 0.85, "r²SCAN": 0.75}, "phonon_energy_meV": {"HSE06": 44, "DD-r²SCAN": 47, "HISS": 48, "r²SCAN": 42}, "Huang_Rhys_factor": {"HSE06": 15.0, "DD-r²SCAN": 15.0, "HISS": 15.0, "r²SCAN": 15.0}}], "electron_capture": {"reaction": "C_Si–Hf_Si(0) + e⁻ → C_Si–Hf_Si(-1)", "centre": "neutral", "energy_released_eV": {"HSE06": 2.27, "DD-r²SCAN": 3.01, "HISS": 2.69, "r²SCAN": 2.16}, "barrier_on_the_curves_eV": {"DD-r²SCAN": "over 2.5"}, "Marcus's_barrier_eV": {"HSE06": 0.5, "DD-r²SCAN": 1.08, "HISS": 0.76, "r²SCAN": 0.47}, "emitted_light_eV": {"HSE06": 1.49, "DD-r²SCAN": 2.18, "HISS": 1.84, "r²SCAN": 1.41}, "its_width_at_0_K_eV": {"HSE06": 0.5, "DD-r²SCAN": 0.52, "HISS": 0.53, "r²SCAN": 0.49}, "absorbed_light_that_frees_the_carrier_eV": {"HSE06": 3.32, "DD-r²SCAN": 4.11, "HISS": 3.78, "r²SCAN": 3.17}, "doubts_on_the_cross_section": "With the coupling at C_Si–Hf_Si(0) instead, HSE06 gives 2.6e-24 cm².", "direct_multiphonon_cross_section_at_300_K_cm²": {"HSE06": 2.4e-21, "DD-r²SCAN": "under 1e-24", "HISS": 3.1e-23, "r²SCAN": 5.9e-21}, "in_HSE06": {"coupling_eV_per_u½Å": 0.013, "coupling_taken_at": "C_Si–Hf_Si(-1)", "Sommerfeld_factor_at_300_K": 1.0, "coefficient_at_300_K_cm³_per_s": 3.3e-14, "cross_section_cm²": {"150 K": 2e-21, "450 K": 4.4e-21}, "its_activation_energy_near_300_K_eV": 0.02}}, "hole_capture": {"reaction": "C_Si–Hf_Si(-1) + h⁺ → C_Si–Hf_Si(0)", "centre": "attractive", "energy_released_eV": {"HSE06": 3.5, "DD-r²SCAN": 3.94, "HISS": 3.94, "r²SCAN": 2.82}, "Marcus's_barrier_eV": {"HSE06": 1.82, "DD-r²SCAN": 2.28, "HISS": 2.26, "r²SCAN": 1.08}, "emitted_light_eV": {"HSE06": 2.45, "DD-r²SCAN": 2.84, "HISS": 2.85, "r²SCAN": 1.82}, "its_width_at_0_K_eV": {"HSE06": 0.64, "DD-r²SCAN": 0.67, "HISS": 0.67, "r²SCAN": 0.63}, "absorbed_light_that_frees_the_carrier_eV": {"HSE06": 4.28, "DD-r²SCAN": 4.77, "HISS": 4.79, "r²SCAN": 3.58}, "doubts_on_the_cross_section": "In HSE06 the capture releases over three times its relaxation energy, where one vibration gives far too little, and other routes usually take over. An attractive centre often captures much faster through its hydrogen-like states.", "direct_multiphonon_cross_section_at_300_K_cm²": {"HSE06": "under 1e-24", "DD-r²SCAN": "under 1e-24", "HISS": "under 1e-24", "r²SCAN": 2.6e-23}, "in_HSE06": {"coupling_eV_per_u½Å": 0.0002, "coupling_taken_at": "C_Si–Hf_Si(0)", "Sommerfeld_factor_at_300_K": 21.0}}, "agreement_between_methods": {"the_level_lies": {"in the gap's upper half": "HSE06, DD-r²SCAN, HISS and r²SCAN"}, "the_lower_barrier_on_the_curves_is": {"the hole's": "HSE06, DD-r²SCAN, HISS and r²SCAN"}, "the_electron's_capture_is": {"inverted": "HSE06, DD-r²SCAN, HISS and r²SCAN"}, "the_hole's_capture_is": {"inverted": "HSE06, DD-r²SCAN, HISS and r²SCAN"}, "range_of_λ_among_the_hybrids_as_percent_of_its_mean": 6}, "atoms_in_HSE06": {"orbital_that_takes_the_carrier": "By Löwdin's projections at x = 0.5 and one k-point, which can make like atoms differ, it has 53% on C1 (mostly p), 8% on N2 (mostly p), 8% on N3 (mostly p) and 5% on Hf1 (mostly d), and 1% on the half of the atoms that is furthest from the defect.", "bonds_and_near_distances_that_change_most_Å_from_0_to_-1": ["N2–Si2 1.859 → 1.779", "Si1–N3 1.857 → 1.778", "N2–C1 1.393 → 1.461", "N3–C1 1.394 → 1.461", "N7–Hf1 2.366 → 2.301", "N6–Hf1 2.143 → 2.196"], "columns": "atom | place at x = 0, in Å from the defect's middle | move to x = 1, in Å | moments at x = 0 and 1, in μB | Bader charges likewise", "nearest_atoms": ["C1 | -0.17 1.46 0.00 | 0.09 0.11 0.00 | 0.00 0.49 | 1.49 1.09", "Hf1 | 0.17 -1.46 0.00 | -0.03 0.08 0.00 | 0.00 0.04 | 2.52 2.52", "N1 | 0.76 0.49 0.00 | 0.06 0.04 0.00 | 0.00 0.06 | -1.76 -1.81", "N2 | -0.57 1.98 1.23 | -0.07 -0.01 0.06 | 0.00 0.08 | -1.82 -1.92", "N3 | -0.57 1.98 -1.23 | -0.07 -0.01 -0.06 | 0.00 0.08 | -1.82 -1.92", "N4 | -0.42 -2.35 -1.69 | 0.00 0.01 0.01 | 0.00 0.00 | -2.21 -2.22", "N5 | -0.41 -2.35 1.69 | 0.00 0.01 -0.01 | 0.00 0.00 | -2.21 -2.22", "N6 | 2.10 -2.41 0.00 | 0.00 0.01 0.00 | 0.00 0.00 | -2.24 -2.26", "N7 | -1.92 -0.35 0.00 | -0.01 -0.04 0.00 | 0.00 0.01 | -2.26 -2.27", "N8 | 2.34 2.51 0.01 | 0.11 0.01 0.00 | 0.00 0.02 | -2.40 -2.40", "Si1 | -0.61 0.96 -2.79 | -0.04 0.01 0.02 | 0.00 0.03 | 3.16 3.16", "Si2 | -0.61 0.96 2.79 | -0.04 0.01 -0.02 | 0.00 0.03 | 3.16 3.16"]}, "curves_in_HSE06": {"columns": "x | Q in u½Å | the cell's energy in eV above its own minimum, of C_Si–Hf_Si(0) | of C_Si–Hf_Si(-1). Brackets mark a point that the curve leaves out, as one charge's electrons are changing their state there or before it, and a dash one that wasn't obtained.", "points": ["-1.84 | -3.07 | 2.586 | (4.345)", "-1.33 | -2.22 | 1.389 | 2.957", "-0.86 | -1.43 | 0.593 | 1.907", "-0.41 | -0.68 | 0.137 | 1.118", "0.00 | 0.00 | 0.000 | 0.578", "0.25 | 0.42 | 0.052 | 0.332", "0.50 | 0.84 | 0.209 | 0.151", "0.75 | 1.25 | 0.472 | 0.039", "1.00 | 1.67 | 0.838 | 0.000", "1.48 | 2.47 | 1.820 | 0.152", "1.94 | 3.25 | 3.094 | 0.612", "2.41 | 4.03 | 4.632 | 1.404", "2.91 | 4.86 | (6.359) | 2.595"]}, "host_crystal": {"primitive_cell_Å": ["0.0000 0.0000 -2.9061", "3.8027 -6.5865 0.0000", "-7.6055 0.0000 0.0000"], "supercell_matrix": [[0, 2, 1], [0, 1, -1], [-4, -1, 0]], "nearest_image_Å": 13.2, "means_over_directions_in_r²SCAN": {"optical_permittivity": 4.02, "static_permittivity": 7.75, "mean_longitudinal_optical_phonon_meV": 130}, "masses_of_one_band_and_valley_in_HSE06": {"electron": {"density_of_states": 0.71, "harmonic_mean": 0.47}, "hole": {"density_of_states": 1.0, "harmonic_mean": 0.96}}}, "notes_on_the_results": {"notes_with_values_in_HSE06_unless_they_name_another_method": ["In DD-r²SCAN the bound on the electron's barrier holds only on this straight line. Two parabolas with the mean relaxation energy would cross at under half that height, so a bent path may be far lower."]}, "run_times": ["HSE06 relaxation and search for lower electronic states in our DFT code, 3 runs (168 atoms): 19 to 27 s each on one H100.", "HSE06 in our DFT code: both charges' relaxations, the points of both curves, and the searches for lower electronic states (168 atoms): 148 s on one H100.", "HSE06 relaxation of the perfect supercell, and band edges in the primitive cell, in our DFT code (168 atoms): 27 s on one H200.", "HSE06 electron–phonon couplings with the band edges in our DFT code (168 atoms): 108 s on one H100.", "DD-r²SCAN in our DFT code: both charges' relaxations, the points of both curves, and the searches for lower electronic states (168 atoms): 179 s on one H100.", "DD-r²SCAN relaxation of the perfect supercell, and band edges in the primitive cell, in our DFT code (168 atoms): 17 s on one H200.", "HISS in our DFT code: both charges' relaxations, the points of both curves, and the searches for lower electronic states (168 atoms): 211 s on one H100.", "HISS relaxation of the perfect supercell, and band edges in the primitive cell, in our DFT code (168 atoms): 37 s on one H200.", "r²SCAN in our DFT code: both charges' relaxations, the points of both curves, and the searches for lower electronic states (168 atoms): 557 s on 32 vCPUs (AMD EPYC 9755).", "r²SCAN relaxation of the perfect supercell, and band edges in the primitive cell, in our DFT code (168 atoms): 12 s on 32 vCPUs (AMD EPYC)."]}